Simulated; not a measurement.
{"formula": "Tl2RaO2", "space_group": "R-3m", "property": "spin–orbit splittings at the band edges", "method": {"name": "r²SCAN with spin–orbit coupling", "program": "dft", "known_error": "In our tests on 11 semiconductors with no atom heavier than tellurium, r²SCAN's split-off energies were typically 5% under the measured ones (in Carrier and Wei, arXiv:cond-mat/0403409), while its gaps are usually too narrow, and its spin splittings have had only one test against measurement (Sakano et al., arXiv:1205.3005)."}, "notes": ["The bands, and so the gap, were made self-consistent with spin–orbit coupling, with no atom moved.", "The crystal has an inversion, which with time reversal keeps every level twofold, so no band's spins are split.", "Coordinates of k are in the reciprocal axes of the conventional cell.", "The remaining notes are on the crystal's structure and ground state.", "Nearly all the compounds of Ra from which the hull is built are copies of like elements' compounds, so a missing competing phase is likelier than usual.", "The gap in r²SCAN+rVV10 is typically 20 to 30% too narrow, by our tests.", "With spin–orbit coupling a gap in r²SCAN+rVV10 is usually too narrow, so it needn't be nearer the real one than the gap without."], "structure": {"cell": {"a": 3.819, "c": 27.429}, "sites": [["Tl", "6c", 0, 0, 0.2209], ["Ra", "3a", 0, 0, 0], ["O", "6c", 0, 0, 0.3933]], "relaxed_in": "r²SCAN+rVV10", "starting_structure": "a guess, made by putting other elements into another crystal's structure, with its cell estimated from like compounds, by learned potentials and a fit to DFT's volumes"}, "values": {"r²SCAN_gap_without_the_coupling_eV": 1.64, "r²SCAN_gap_with_the_coupling_eV": 1.53, "valence_top_at": "near k = (0, 0.28, 1.07)", "conduction_bottom_at": "Γ", "valence_spin_splitting_meV": 0, "valence_spin_splitting_coefficient_α_eV_Å": 0, "conduction_spin_splitting_meV": 0, "conduction_spin_splitting_coefficient_α_eV_Å": 0}, "ground_state": {"method": "r²SCAN+rVV10", "program": "dft", "energy_above_hull_meV_per_atom": 14, "magnetic_order": "none"}, "notes_on_the_results": {"notes": ["Without the coupling, neither edge is a threefold level that lies clear of the other bands, so no split-off energy is given."]}, "run_times": {"this_property": ["r²SCAN single point, 2 runs (5 atoms): 8 s (100 k-points) and 13 s (432 k-points) on 4 vCPUs (Intel Xeon).", "r²SCAN single point with band energies, 2 runs (5 atoms, 100 k-points): 10 s (bands at 37 k-points) and 15 s (bands at 81 k-points) on 4 vCPUs (Intel Xeon).", "r²SCAN+SOC single point with band energies (5 atoms, 100 k-points, with a search for the band edges over many further k-points): 45 s on 16 vCPUs (Intel Xeon).", "Together these used 15 vCPU-minutes."]}}